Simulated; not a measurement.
{"formula": "YCuW2O8", "space_group": "P-1", "property": "point defect", "of": {"defect": "N on O's site", "site": ["O", "2i", 0.457, 0.2958, 0.5242]}, "method": {"name": "r²SCAN supercell at one k-point, searched from several starting structures in PBEsol, corrected for its size, and set against HSE06's band edges", "program": "VASP 6.6.1, with our DFT code for the band edges and the permittivity, and pydefect 0.10.1 for the correction", "known_error": "Twenty-four acceptors' levels were 0.26 eV from measured ones on average, and mostly too deep, and localised holes were up to 0.8 eV too deep; formation energies were 0.5 eV off for Schottky and Frenkel pairs, nearly all in halides, and a like calculation of neutral oxygen vacancies was 0.8 eV off."}, "notes": ["N₂ and O₂ are taken as no richer than at 1000 K and 1 bar, and all else is at 0 K.", "Only the nearest neighbours are listed, so longer bonds may be left out.", "The remaining notes are on the crystal's structure and ground state.", "A real form can lie above another if it is made at high pressure or temperature. DFT can also misrank two forms, as r²SCAN puts rutile above anatase, and hcp Co above bcc.", "r²SCAN binds monovalent Cu in oxides too weakly against divalent Cu and the metal, by about 0.1 eV for each Cu atom in our test against measurement. So it makes Cu₂O unstable against CuO and Cu, though the real one is stable.", "r²SCAN puts Cu's and Ag's filled d levels too high, so such a compound's gap is typically 0.8 to 1.5 eV too narrow, and can close."], "caution": "Some of these results are doubtful; see the notes after them.", "values": {"host_band_gap_eV": 2.36, "stable_charges": [0, -1], "further_charges_may_be_stable": true, "transition_levels": [{"charges": "0/-1", "above_valence_band_eV": 0.58, "below_conduction_band_eV": 1.78, "kind": "hole localised at the defect"}], "formation_energy_with_fermi_level_at_valence_band_top_eV": {"0": 3.12, "-1": 3.7}, "formation_energy_with_fermi_level_in_mid_gap_eV": 2.52, "growth_for_these_energies": {"favours_the_defect": "most", "chemical_potentials_from_elements_at_0_K_eV": {"N": -1.03, "O": -1.54}, "in_equilibrium_with": ["the phases into which the crystal would decompose, in its place", "elemental Cu", "N₂ gas at 1000 K and 1 bar", "solid CuO from the Materials Project"]}, "unpaired_electrons": {"0": 1, "-1": 0}, "capture_of_a_carrier": {"charge_before": 0, "captures": "electron", "zero_phonon_line_eV": 1.78, "relaxation_energy_eV": 0.42, "mean_phonon_energy_meV": 65, "huang_rhys_factor": 6.5, "classical_barrier_to_nonradiative_capture_eV": 1.11, "emission_peak_if_radiative_eV": 1.36, "emission_width_at_300_K_eV": 0.42}}, "structure": {"cell": {"a": 4.999, "b": 6.013, "c": 6.038, "alpha": 109.62, "beta": 91.91, "gamma": 113.13}, "sites": [["Y", "1a", 0, 0, 0], ["Cu", "1f", 0.5, 0, 0.5], ["W", "2i", 0.2439, 0.4799, 0.6714], ["O", "2i", 0.007, 0.255, 0.7868], ["O", "2i", 0.0323, 0.6935, 0.6685], ["O", "2i", 0.457, 0.2958, 0.5242], ["O", "2i", 0.4906, 0.2662, 0.0717]], "relaxed_in": "r²SCAN", "starting_structure": "a calculated one from the Materials Project"}, "ground_state": {"method": "r²SCAN", "program": "our DFT code", "energy_above_hull_meV_per_atom": 21, "magnetic_order": "none"}, "notes_on_the_results": {"notes": ["Charges from +1 to −1 were calculated, in a supercell of 72 atoms whose images lie 10.0 Å apart. There, at one mean-value k-point, away from Γ, VASP relaxed eleven defect structures with PBEsol, and then, with r²SCAN, the best at each charge that the defect held. A relaxation stops, often at its first step in the second functional, once it is predicted to gain under 4 meV more in the first or 8 meV in the second, and that gain is counted. One that runs out of steps may have up to 50 meV left. The size correction (after Kumagai and Oba) uses a static permittivity of 12 to 23 by axis. Of three sites it is on the one that is lowest at a charge of −1, by 0.09 and 0.43 eV in PBEsol. Its other charges were started only there, and on another site its levels may differ. Of the four sites that O has, only three were calculated.", "Aligned by the mean electrostatic potential, HSE06's valence-band top lies 0.74 eV below r²SCAN's, and its conduction-band bottom 0.34 eV above r²SCAN's, whose gap is 1.28 eV with the supercell's settings. These values leave out spin–orbit coupling, which narrows the ground state's gap by 0.03 eV. Unless it is said below, a deep level stays put while those edges move, so its depth changes by that edge's shift.", "At the level (0/−1) the hole is localised on a single Cu (one with 3 O neighbours). Its energy is taken from the orbital that it empties, in the distorted cell with that orbital filled, since r²SCAN would spread it out, and moves with the valence-band top from r²SCAN to HSE06. It isn't known whether the defect can turn positive, since no starting structure put a second hole into the first one's distortion.", "At a charge of −1, it has 1 Cu at 1.81 Å and 2 W at 1.85 to 2.13 Å, where O had 1 Cu at 1.83 Å and 2 W at 1.87 to 2.25 Å. At a charge of 0 the defect has the localised hole. 73% of its orbital is on one Cu. The Cu's 3 bonds to O, of 1.86 to 2.24 Å, change by between −0.16 and +0.02 Å.", "These energies put the crystal 21 meV per atom above its competing phases of other formulas, which is within the functional's error, so it is taken as level with them, which narrows the chemical potentials' range or fixes them.", "At a charge of 0 the defect can capture an electron from the conduction-band bottom, which frees 1.78 eV. The atoms then move, by 2.1 amu^½ Å in mass-weighted distance, and give 0.42 eV to phonons, so the emission peaks at 1.36 eV. Of that relaxation, 0.24 eV is the correction for the cell's size, mostly for the ions' polarisation beyond it. The motion and its forces are only those within the cell. By the forces that set off that motion, the phonons' mean energy is 65 meV, and so the Huang–Rhys factor is 6.5. That makes the band 0.39 eV wide at half its height in the cold, and 0.42 eV at 300 K. The two states' parabolas cross 1.1 eV up, which is the classical barrier to capture without light. Any error in HSE06's gap passes into these energies. Stiff modes rule the phonons' mean energy, so the Huang–Rhys factor is a lower bound. The electron is taken from its band's edge, though by this method it first traps itself in this crystal, by 0.24 eV, which would lower the zero-phonon line by as much. In our tests in GaN, this method's emission peaks were 0.15 to 0.9 eV too low.", "By this method a hole also traps itself in the perfect crystal, by 0.26 eV, so no more than the rest of its depth binds it to the defect.", "The remaining notes are on the crystal's structure and ground state.", "Another structure of this formula, a measured one (COD 2002699) in space group P2/c, lies 6 meV per atom below the crystal."]}, "run_times": {"this_property": ["Our DFT code, r²SCAN single point (12 atoms, 64 k-points): 11 s on 4 vCPUs (Intel Xeon).", "Our DFT code, HSE06 single point with band energies (12 atoms, 120 k-points, bands at 4 k-points): 2.4 min on 16 vCPUs (Intel Xeon).", "Our DFT code, r²SCAN single point with band energies (12 atoms, 150 k-points, bands at 4 k-points): 19 s on 4 vCPUs (Intel Xeon).", "Our DFT code, r²SCAN DFPT Γ-point phonons, permittivity and Born charges with their ground state (12 atoms, 120 k-points, further k-points of its own for the field's response): 53 s on 16 vCPUs (AMD EPYC).", "pydefect, finite-size charge corrections, 14 runs: 2 to 4 s each on 4 vCPUs, summing to 35 s.", "Its runs, timed or not, include those on the perfect crystal, and any on an element, but not those behind its hull of competing phases."]}}